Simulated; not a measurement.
{"formula": "AlN", "space_group": "P6_3mc", "property": "a dopant's or impurity's charge states, levels and formation energy", "of": {"defect": "interstitial Na"}, "series": ["Guests between the atoms in AlN (P6_3mc)", "Na between the atoms in different crystals"], "results": {"r²SCAN": {"method": {"name": "r²SCAN supercell at one k-point, searched from several starting structures in PBEsol, corrected for its size, and set against HSE06's band edges, with the energies of the states that are stable or nearly so from a larger supercell of 156 atoms", "program": "VASP 6.6.1 for the supercells and the alignment of the band edges, and our DFT code for the host's permittivities, gap in HSE06 and competing phases, with our own scripts for the search, the relaxations and the size correction", "known_error": "As it's run here, against 10 measured levels of interstitials (all in Si or Ge), this method was 0.08 eV off on average, or 7% of the gap (18% at worst), where guessing mid-gap is 27% off. Any that it didn't find in the gap (2) count as at its edge. That passed our mark. The tests of the method as it's run here weren't blind: the calculation, and our rules for which values count, were refined after results on those cases had been seen, though nothing was fitted to them. Formation energies were checked only for 8 interstitial 3d metals in Si, and were 0.43 eV (16%) from measured ones on average, and mostly too low.", "formation_energies": "They are VASP's, all raised by 0.03 eV, which is our DFT code's difference from it on single points at a charge of +1, each with its own elements. That is because VASP's PAW files here are lighter."}, "values": {"host_band_gap_in_HSE06_eV": 5.6, "stable_charges": [1, 0], "further_charges_may_be_stable": true, "transition_levels": [{"charges": "+1/0", "above_valence_band_eV": null, "below_conduction_band_eV": null}], "formation_energy_with_fermi_level_at_valence_band_top_eV": {"+1": 1.87, "0": null}, "formation_energy_with_fermi_level_in_mid_gap_eV": 4.67, "growth_for_these_energies": {"favours_the_defect": "most", "chemical_potentials_from_elements_at_0_K_eV": {"Na": 0.0}, "in_equilibrium_with": ["elemental Na"]}}, "bader_charges": {"method": "Bader's partition of r²SCAN's density in our DFT code, on VASP's structures and spins, in units of e. They are usually much smaller than formal charges.", "by_the_cell's_charge": {"+1": {"guest": 0.76, "nearest_neighbours": [{"element": "Al", "count": 6, "mean_charge": 2.49, "in_the_perfect_crystal": 2.5}, {"element": "N", "count": 6, "mean_charge": -2.48, "in_the_perfect_crystal": -2.5}]}}}, "second_code": {"method": "Our DFT code repeated the stable states in r²SCAN as single points on VASP's structures and spins, with its own PAW files and its own energies of the elements. It then searched each for a lower electronic state, with the spin free and the atoms held. The structures, the band edges, any change in a larger supercell and any hydrogen-like estimate are taken from the first calculation, so those aren't checked.", "formation_energy_from_the_elements_in_mid_gap": {"VASP_eV": 4.63, "dft_eV": 4.67, "difference_as_percent": 0.7}, "search_by_charge": {"+1": "It found no state more than 0.05 eV lower."}}}, "HSE06": {"method": {"name": "HSE06 supercell at one k-point, with the atoms relaxed from where r²SCAN left them after a search in PBEsol, and corrected for its size, with r²SCAN's changes of energy in a larger supercell of 156 atoms", "program": "Our DFT code, after the semilocal runs in VASP 6.6.1, with our own scripts for the search, the relaxations and the size correction", "known_error": "As it's run here, against 9 measured levels of interstitials (all in Si or Ge), this method was 0.13 eV off on average, or 12% of the gap (28% at worst), where guessing mid-gap is 26% off. Any that it didn't find in the gap (2) count as at its edge. That missed our pass mark, since it lacked over a fifth of the levels. It gave no value for 1 more. The tests of the method as it's run here weren't blind: the calculation, and our rules for which values count, were refined after results on those cases had been seen, though nothing was fitted to them."}, "values": {"host_band_gap_eV": 5.6, "stable_charges": [1, 0], "further_charges_may_be_stable": true, "transition_levels": [{"charges": "+1/0", "above_valence_band_eV": null, "below_conduction_band_eV": null}]}}, "DD-RSH-CAM": {"method": {"name": "DD-RSH-CAM supercell at one k-point, with the atoms relaxed from where r²SCAN left them after a search in PBEsol, and corrected for its size, with r²SCAN's changes of energy in a larger supercell of 156 atoms", "program": "Our DFT code, after the semilocal runs in VASP 6.6.1, with our own scripts for the search, the relaxations and the size correction", "known_error": "As it's run here, against 9 measured levels of interstitials (all in Si or Ge), this method was 0.23 eV off on average, or 20% of the gap (54% at worst), and mostly too high, where guessing mid-gap is 26% off. Any that it didn't find in the gap (2) count as at its edge. That missed our pass mark, since it lacked over a fifth of the levels. It gave no value for 1 more. The tests of the method as it's run here weren't blind: the calculation, and our rules for which values count, were refined after results on those cases had been seen, though nothing was fitted to them."}, "values": {"host_band_gap_eV": 6.4, "stable_charges": [1, 0], "further_charges_may_be_stable": true, "transition_levels": [{"charges": "+1/0", "above_valence_band_eV": null, "below_conduction_band_eV": null}]}}}, "agreement": "The functionals r²SCAN, HSE06 and DD-RSH-CAM agree that this defect can turn positive (a donor level), and that it is stable at a charge of +1 and 0. A level counts here however deep it is, and needn't dope the crystal. Further charges may be stable in each. No level has a value in two of them. Levels that aren't settled in r²SCAN, HSE06 and DD-RSH-CAM are left out of this comparison, and may differ more. These results aren't independent: the hybrids start from r²SCAN's structures and spins, or from each other's, and try no other charge, and r²SCAN takes HSE06's band edges.", "formation_energy_from_the_elements_in_mid_gap": {"about": "The guest comes from its element at 0 K, and any atom that it replaces returns to its own, so no compound limits their chemical potentials. The Fermi level is in the middle of HSE06's gap, and each method has its own lowest charge there. The elements have r²SCAN's structures and magnetic orders in each method, but for weak moments and moves worth under 0.05 eV, and any change that r²SCAN found in a larger supercell is added in each. Unless it's noted otherwise, the r²SCAN and rev-vdW-DF2 values are VASP's, shifted by our DFT code's difference from it on single points in r²SCAN. The HSE06 value comes from the same code and supercells as its levels, with no dispersion forces. The rev-vdW-DF2 value comes from single points in VASP on r²SCAN's structures and spins, at each charge within 0.5 eV of the lowest in r²SCAN. HSE06's and rev-vdW-DF2's formation energies haven't been checked against measurements.", "r²SCAN": {"program": "VASP, shifted towards our DFT code", "charge": 1, "energy_eV": 4.67}, "HSE06": {"program": "our DFT code", "charge": 1, "energy_eV": 4.8, "by_charge_with_fermi_level_at_valence_band_top_eV": {"+1": 2.0}}, "rev-vdW-DF2": {"program": "VASP, shifted towards our DFT code", "charge": 1, "energy_eV": 4.82}, "agreement": {"on_the_sign": "they agree", "spread_eV": 0.15, "spread_as_percent_of_the_mean_size": 3}}, "explaining_quantities": {"about": "These are for the first supercell, and the charges that came out stable, except those whose energy is only an estimate. Each functional relaxes from the last one's structure, and stops once it's predicted to gain under 8 meV more (16 in r²SCAN, after its first step), so distances may be a few hundredths of an Å off its own minimum, or still the last one's. One k-point can split bonds that should be equal, by as much as 6% for a soft centre in a narrow gap, and so a splitting of that size doesn't show a real distortion. A guest's move off its site may be false too. Orbitals are Kohn–Sham ones at the supercell's one k-point, which misses the band edges, and count from that functional's own valence-band top with no correction for the cell's charge, so they aren't transition levels. The nearest atoms needn't all be bonded.", "host_band_edges_on_r²SCAN's_structure_with_the_mean_potentials_aligned": {"r²SCAN": {"valence_band_top_eV": 0.0, "conduction_band_bottom_eV": 4.91}, "HSE06": {"valence_band_top_eV": -0.65, "conduction_band_bottom_eV": 4.95}}, "host_static_permittivity_in_r²SCAN_principal_values": [7.8, 7.8, 9.2], "r²SCAN": {"moments_and_shares": "within VASP's atomic spheres", "by_charge": {"+1": {"nearest_atoms_Å": {"N": [2.1, 2.1, 2.1, 2.29, 2.29, 2.3], "Al": [2.19, 2.19, 2.19, 2.5, 2.51, 2.51]}, "largest_move_of_a_host_atom_Å": 0.2, "the_cell's_moment_μB": 0, "highest_filled_orbital": {"eV": -0.19, "percent_on_the_guest": 0}, "lowest_empty_orbital": {"eV": 5.6, "percent_on_the_guest": 0}}}}, "HSE06": {"moments_and_shares": "Hirshfeld's and Voronoi's, in our DFT code", "by_charge": {"+1": {"nearest_atoms_Å": {"N": [2.1, 2.1, 2.1, 2.29, 2.29, 2.29], "Al": [2.2, 2.2, 2.2, 2.5, 2.5, 2.51]}, "largest_move_of_a_host_atom_Å": 0.21, "the_cell's_moment_μB": 0, "highest_filled_orbital": {"eV": -0.19, "percent_on_the_guest": 0}, "lowest_empty_orbital": {"eV": 6.32, "percent_on_the_guest": 0}}}}, "DD-RSH-CAM": {"moments_and_shares": "Hirshfeld's and Voronoi's, in our DFT code", "by_charge": {"+1": {"nearest_atoms_Å": {"N": [2.09, 2.09, 2.09, 2.29, 2.29, 2.29], "Al": [2.19, 2.19, 2.2, 2.5, 2.5, 2.51]}, "largest_move_of_a_host_atom_Å": 0.21, "the_cell's_moment_μB": 0, "highest_filled_orbital": {"eV": -0.21, "percent_on_the_guest": 0}, "lowest_empty_orbital": {"eV": 7.21, "percent_on_the_guest": 0}}}}}, "structure": {"host": {"relaxed_in": "r²SCAN", "relaxed_by": "our DFT code", "cell": {"a": 3.107, "c": 4.979}, "sites": [["Al", "2b", "1/3", "2/3", 0], ["N", "2b", "1/3", "2/3", 0.3816]], "starting_structure": "a measured one from the Crystallography Open Database"}, "defect_in_r²SCAN": {"supercell_vectors_Å": [[7.768, 2.691, -4.979], [-1.554, 8.072, -4.979], [7.768, 2.691, 4.979]], "the_16_nearest_atoms_from_the_guest_by_charge_Å": {"+1": [["N", 1.58, -0.91, 1.04], ["N", -0.01, 1.83, 1.04], ["N", -1.59, -0.91, 1.04], ["Al", -1.7, -0.98, -0.96], ["Al", 1.7, -0.98, -0.96], ["Al", -0.01, 1.97, -0.96], ["N", 1.54, 0.89, -1.44], ["N", 0.0, -1.78, -1.44], ["N", -1.55, 0.89, -1.44], ["Al", -0.01, -1.85, 1.69], ["Al", 1.6, 0.93, 1.69], ["Al", -1.61, 0.93, 1.69], ["Al", -0.01, -3.58, -0.86], ["Al", 3.1, 1.8, -0.86], ["Al", -3.11, 1.8, -0.85], ["N", 3.11, 1.8, 1.03]]}}}, "notes": {"on all the methods": ["Charges from +1 to −1 were calculated, in a supercell of 64 atoms whose images lie 9.6 Å apart. There, at one mean-value k-point, away from Γ, VASP relaxed 18 defect structures with PBEsol, and then, with r²SCAN, the best at each charge that the defect held. A relaxation stops, often at its first step in the second functional, once it is predicted to gain under 4 meV more in the first or 8 meV in the second (16 after its first step), and that gain is counted. One that runs out of steps may have up to 50 meV left. The size correction (after Kumagai and Oba) uses a static permittivity of 7.8 to 9.2 by axis. Of the structures in PBEsol, 12 began from random places, at a charge of +1. Where PBEsol left other forms near the best there, the lowest few were relaxed in r²SCAN too. That stage found no clearly lower state that is counted.", "Only its likeliest places and some random ones were calculated, so a lower one may have been missed.", "A guest that takes a host atom's site, and leaves that atom between the others, can count as this defect too, but the search often misses such forms. The values aren't compared with those of the two as separate defects, which may cost less.", "Only the nearest neighbours are listed, so longer bonds may be left out.", "Every value leaves out spin–orbit coupling, which in r²SCAN hardly changes the host's gap.", "The host was relaxed with its symmetry kept. On a coarser k-mesh that both codes took, VASP's gap with the supercell's PAW files differs from our DFT code's in HSE06 by −0.013 eV (−0.2%), and in DD-RSH-CAM by −0.056 eV (−0.9%). The conduction-band bottom is set by our DFT code's gap, so depths below it from VASP's cells would change by as much against VASP's own.", "DD-RSH-CAM's share of exact exchange comes from the electronic permittivity in r²SCAN, and wasn't made self-consistent. Fitted to the screening in the random-phase approximation on r²SCAN's bands, its inverse range is 1.43 Å⁻¹.", "The search can still miss a lower structure. In 91 settled defects of a random sample, twelve further random starting structures at each charge that they held lowered the least energy at some Fermi level by over 0.1 eV in 11, in r²SCAN's first supercell. The median of those falls was 0.4 eV (17% of the gap), and the largest 1.9 eV. Counting unstable charges too, 27 of 424 states fell by over 0.1 eV. This record's values include no such further random structures.", "To scale any error here, 0.1 eV is 1.8% of this crystal's gap in HSE06. The tests and other runs of ours that the methods' notes cite mostly used earlier builds of the programs."], "on r²SCAN": ["Aligned by the mean electrostatic potential, HSE06's valence-band top lies 0.65 eV below r²SCAN's, and its conduction-band bottom 0.04 eV above r²SCAN's, whose gap is 4.91 eV with the supercell's settings. Unless it is said below, a deep level stays put while those edges move, so its depth changes by that edge's shift.", "With r²SCAN, VASP also relaxed the states that are stable or nearly so in a larger supercell, of 156 atoms whose images lie 12.3 Å apart, and corrected them likewise. That changed their energies by −0.06 eV at +1. The results include those changes, while the structures are the first cell's. Any other charge takes the change of the nearest one that was repeated. Counting from the valence-band top, the first cell alone gave (+1/0) not settled.", "The level (+1/0) isn't settled: at a charge of 0, the search for a trapped electron found, as its lowest, one that has at most a quarter of its orbital on any one atom, and whose depth this method can't give. Such a carrier can still be a small polaron that one atom shares with its neighbours. By r²SCAN or r²SCAN+rVV10, with the self-interaction taken out, most that we examined had over two thirds of their orbital on seven atoms. It isn't known whether the defect can turn negative.", "At a charge of +1, it has 6 N at 2.10 to 2.30 Å and 6 Al at 2.19 to 2.51 Å.", "These further numbers aren't settled. At a charge of 0 the search for a trapped electron found one that is bound by 0.39 eV, but only 17% of it lies on its leading atom. The distortion that traps the electron costs 1.74 eV, so that its light would peak at 3.46 eV.", "These numbers aren't settled, and are only for information. With the Fermi level at the valence-band top, the formation energy came out at 7.40 eV or less at a charge of 0. A bound isn't a run's energy, but that of the next charge with a weakly bound carrier added.", "HSE06 often makes so wide a gap too narrow, by a few tenths of an eV or, in the widest, by over 2 eV, so levels may lie further from one edge or both than is given, and one just inside the true gap may be missed. The edges' error also passes into the formation energies of charged states, and of those with a shallow or localised carrier.", "The chemical potentials rest on energies at 0 K in r²SCAN, by our DFT code, of the elements, the host and any competing phases, each relaxed within its symmetry and searched for lower magnetic states in small cells. Those phases were picked from lists of known and predicted crystals by earlier calculations and learned potentials' estimates, so one may have been missed. Unmeasured cells that seem to be only the host with a little of the guest weren't counted."], "on HSE06": ["Our DFT code then relaxed the perfect cell and two of the defect's structures in HSE06, on the same lattice. The perfect cell's atoms hardly moved. The valence-band top and the gap of 5.60 eV are HSE06's by our DFT code for the crystal's own cell, whose atoms were relaxed likewise, but on a k-mesh and with its symmetry kept. That hardly changed the gap.", "At each structure's end our DFT code searched for a lower electronic state, with the net spin free. The atoms were held in that search, so it can miss a state that is lower only once they have moved. For the states that count it found none more than 0.03 eV lower.", "With r²SCAN, VASP also relaxed the states that are stable or nearly so in a larger supercell, of 156 atoms whose images lie 12.3 Å apart, and corrected them likewise. That changed their energies by −0.06 eV at +1. HSE06 wasn't run in that cell, and its energies at those charges are given the same changes. Any other charge takes the change of the nearest one that was repeated.", "As the Fermi level rises through the gap, the defect's charge goes from +1 to 0. (+1/0) isn't settled: at a charge of 0, the search for a trapped electron found, as its lowest, one that has at most a quarter of its orbital on any one atom, and whose depth this method can't give. Such a carrier can still be a small polaron that one atom shares with its neighbours. By r²SCAN or r²SCAN+rVV10, with the self-interaction taken out, most that we examined had over two thirds of their orbital on seven atoms. It isn't known whether the defect can turn negative.", "Counting from the valence-band top, the study from r²SCAN's energies, in the same gap, has (+1/0) not settled.", "At a charge of +1, it has 6 N at 2.10 to 2.29 Å and 6 Al at 2.20 to 2.51 Å.", "The defect's own relaxation in HSE06 gained 0.01 eV at +1 and 0.29 eV at 0.", "These further numbers aren't settled. By HSE06's own states, at +1 and 0, (+1/0) lies 0.02 eV inside the conduction band.", "HSE06 often makes so wide a gap too narrow, by a few tenths of an eV or, in the widest, by over 2 eV, so levels may lie further from one edge or both than is given, and one just inside the true gap may be missed."], "on DD-RSH-CAM": ["Our DFT code then relaxed the perfect cell and two of the defect's structures in DD-RSH-CAM, on the same lattice. The perfect cell's atoms hardly moved. The valence-band top and the gap of 6.40 eV are DD-RSH-CAM's by our DFT code for the crystal's own cell, whose atoms were relaxed likewise, but on a k-mesh and with its symmetry kept. That hardly changed the gap. DD-RSH-CAM's share of exact exchange falls from 100% at short range to 24% at long range, which is the inverse of the crystal's electronic permittivity, and is half way between at 0.3 Å.", "At each structure's end our DFT code searched for a lower electronic state, with the net spin free. The atoms were held in that search, so it can miss a state that is lower only once they have moved. For the states that count it found none more than 0.03 eV lower.", "With r²SCAN, VASP also relaxed the states that are stable or nearly so in a larger supercell, of 156 atoms whose images lie 12.3 Å apart, and corrected them likewise. That changed their energies by −0.06 eV at +1. DD-RSH-CAM wasn't run in that cell, and its energies at those charges are given the same changes. Any other charge takes the change of the nearest one that was repeated.", "As the Fermi level rises through the gap, the defect's charge goes from +1 to 0. (+1/0) isn't settled: at a charge of 0, the search for a trapped electron found, as its lowest, one that has at most a quarter of its orbital on any one atom, and whose depth this method can't give. Such a carrier can still be a small polaron that one atom shares with its neighbours. By r²SCAN or r²SCAN+rVV10, with the self-interaction taken out, most that we examined had over two thirds of their orbital on seven atoms. It isn't known whether the defect can turn negative.", "Counting from the valence-band top, the study from r²SCAN's energies, in HSE06's gap of 5.6 eV, has (+1/0) not settled.", "At a charge of +1, it has 6 N at 2.09 to 2.29 Å and 6 Al at 2.19 to 2.51 Å.", "The defect's own relaxation in DD-RSH-CAM gained 0.01 eV at +1 and 0.01 eV at 0.", "These further numbers aren't settled. By DD-RSH-CAM's own states, at +1 and 0, (+1/0) lies 0.09 eV inside the conduction band. The energy of an electron in a wide orbital depends on the cell. At its one k-point, the perfect crystal's lowest empty level lies 0.97 eV above the conduction-band bottom, and the electron gains up to 0.48 eV by exchange with itself."]}, "run_times": ["HSE06 single point, with a search for lower states, in our DFT code (64 atoms): 76 s on 8 vCPUs (AMD EPYC).", "HSE06 relaxation, with a search for lower states, in our DFT code, 3 runs (64 to 65 atoms): 37 to 625 s each on 8 vCPUs (AMD EPYC, Intel Xeon).", "HSE06 band edges of the host in our DFT code, 2 runs (4 atoms): 5 to 7 s each on 16 vCPUs (AMD EPYC, Intel Xeon).", "HSE06 relaxation of the host's own cell in our DFT code (4 atoms): 16 s on 8 vCPUs (Intel Xeon).", "DD-RSH-CAM single point, with a search for lower states, in our DFT code (64 atoms): 127 s on 8 vCPUs (AMD EPYC).", "DD-RSH-CAM relaxation, with a search for lower states, in our DFT code, 3 runs (64 to 65 atoms): 60 to 507 s each on 8 vCPUs (AMD EPYC, Intel Xeon).", "DD-RSH-CAM band edges of the host in our DFT code (4 atoms): 6 s on 16 vCPUs (AMD EPYC).", "DD-RSH-CAM relaxation of the host's own cell in our DFT code (4 atoms): 20 s on 8 vCPUs (Intel Xeon).", "HSE06 single point of a reference in our DFT code (1 atoms): 16 s on 8 vCPUs (AMD EPYC).", "r²SCAN single point, with a search for lower states, in our DFT code, 2 runs (64 to 65 atoms): 32 to 37 s each on 8 vCPUs (AMD EPYC).", "r²SCAN single point of a reference in our DFT code (1 atoms): 2 s on 8 vCPUs (AMD EPYC)."]}